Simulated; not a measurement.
{"formula": "Tl2Ag2Se3S", "space_group": "C2", "property": "optical response and colour of a metal", "method": {"name": "r²SCAN+rVV10", "program": "dft", "known_error": "In our tests on 21 metals, its reflectance near 633 nm missed the measured one by 4 percentage points in the median, but by 19 to 28 in copper, TiN and AuAl₂, and in an earlier test by 38 in VN."}, "notes": ["The spectrum is that of independent particles, without local fields or spin–orbit coupling. The free electrons' damping isn't calculated, but taken as 0.1 eV. The transitions between bands are smeared by 0.1 eV, and their lifetimes, which would smooth peaks and dips, are left out.", "A reflectance is a flat surface's at normal incidence, and the colour is that of its mirror reflection in daylight. They and ε are means over polarisations. The film is free-standing and has that mean ε, and the sunlight is AM1.5G. The sphere is far smaller than the wavelength, and a value for a range is a mean over photon energy.", "r²SCAN+rVV10 puts the filled d bands of Ag too high, so any transitions from them begin too low, in a true metal by some tenths of an eV.", "The remaining notes are on the crystal's structure and ground state.", "r²SCAN+rVV10 puts Cu's and Ag's filled d levels too high, so such a compound's gap is typically 0.6 to 1.1 eV too narrow, and can close."], "caution": "Some of these results are doubtful; see the notes after them.", "structure": {"cell": {"a": 13.39, "b": 6.126, "c": 6.019, "beta": 116.51}, "sites": [["Tl", "4c", 0.1262, 0, 0.3696], ["Ag", "4c", 0.115, 0.5022, 0.8202], ["Se", "2a", 0, 0.7318, 0], ["Se", "4c", 0.256, 0.7673, 0.7724], ["S", "2b", 0, 0.2339, 0.5]], "relaxed_in": "r²SCAN+rVV10", "starting_structure": "a calculated one from the Open Quantum Materials Database"}, "values": {"unscreened_plasma_energy_of_free_electrons_eV": null, "polarisation_of_plasmon_and_onset": "none, as they are those of the mean ε", "lowest_plasmon_eV": null, "interband_onset_eV": null, "reflectance_percent": {"450 nm": 26, "550 nm": 31, "633 nm": 32, "650 nm": 33}, "permittivity_at_633_nm": {"ε1": 5.1, "ε2": 8.0}, "interband_ε2": {"0.5 eV": 5.0, "0.75 eV": 4.9, "1 eV": 5.3, "1.25 eV": 6.6, "1.5 eV": 11, "2 eV": 7.5, "3 eV": 4.7, "5 eV": 6.3}, "colour_CIELAB": {"L*": 62, "a*": -4, "b*": 6, "C*": 7}, "sunlight_absorbed_by_an_opaque_piece_percent": 68, "daylight_through_a_10_nm_film_percent": 49, "width_of_hyperbolic_range_eV": 0.0, "absorption_of_a_small_sphere_in_water_um2_per_um3": {"400 to 700 nm": 16, "700 to 1350 nm": 4.5}, "mean_interband_ε2_from_800_to_2500_nm": 6.4}, "ground_state": {"method": "r²SCAN+rVV10", "program": "dft", "energy_above_hull_meV_per_atom": 29, "magnetic_order": "none"}, "notes_on_the_results": {"notes": ["In this method it is a semimetal, whose few free carriers depend on how the Fermi level is smeared. Their plasma energy comes out about 0.2 eV, which is too rough to count as a value, and the plasmon gets none either.", "Up to 8 eV, the mean ε₂ of the transitions between bands has local peaks of 11 at 1.6 eV and 7.9 at 6.0 eV. It is already over 1 at 0.3 eV, the lowest energy that is looked at, so no onset is given.", "At 633 nm, depending on the polarisation, the reflectance runs from 28 to 35%, a contrast of 7 points.", "Between 0.5 and 5 eV, a small sphere of it in water absorbs with its most prominent peak at 4.44 eV, where its cross-section for each volume is 32 μm² per μm³ and ε is 2.3 + 4.6i for the polarisation that absorbs most. The sphere's plasmon needs ε₁ near −3.5 and a small ε₂.", "From 6.61 eV to 7.82 eV, ε₁ is negative for one polarisation and positive for another. But to count as hyperbolic it has to be larger in size than ε₂ in both, and no such range is 0.05 eV wide. Within that stretch it comes nearest at 7.20 eV, where ε is −0.55 + 5.5i nearly perpendicular to the bc plane and 0.68 + 5.3i at 6° from c."]}, "run_times": {"this_property": ["r²SCAN+rVV10 single point with independent-particle optics (8 atoms, 245 k-points, 120 bands, k·p interpolation between the k-points): 56 s on 16 vCPUs (Intel Xeon)."]}}